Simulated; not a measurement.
{"formula": "LuRhO3", "space_group": "Pnma", "property": "band gap", "method": {"name": "HSE06, without phonons or spin–orbit coupling, but for the values that name the coupling", "program": "dft"}, "notes": ["If this gap lies between the filled and the empty d levels of Rh, excitations within that shell can absorb light far below it.", "Coordinates of k are in the reciprocal axes of the conventional cell."], "structure": {"cell": {"a": 5.687, "b": 7.514, "c": 5.176}, "sites": [["Lu", "4c", 0.0846, 0.25, 0.4688], ["Rh", "4a", 0, 0, 0], ["O", "4c", 0.4426, 0.25, 0.6414], ["O", "8d", 0.1883, 0.5655, 0.6754]], "relaxed_in": "r²SCAN", "starting_structure": "a calculated one from the Materials Project"}, "values": {"band_gap_eV": 2.78, "gap_type": "indirect, but nearly direct", "valence_top_at": "zone-boundary point k = (0.5, 0, 0.5)", "conduction_bottom_at": "Γ", "least_direct_gap_eV": 2.8, "least_direct_gap_at": "Γ", "band_gap_with_spin_orbit_eV": 2.75}, "measured": ["Measured: band gap 2.2 eV.", "Measured: band gap 2.2 eV (perovskite, approximate value).", "Measured: band gap 2.2 eV (perovskite, approximate)."], "ground_state": {"method": "r²SCAN", "program": "dft", "energy_above_hull_meV_per_atom": 0, "band_gap_eV": 1.37, "magnetic_order": "none"}, "notes_on_the_results": {"notes": ["The gap with spin–orbit coupling is HSE06's, less the 0.03 eV that the coupling takes from the gap in r²SCAN on this structure."], "on_the_method": {"known_error": "In our tests on 13 compounds of Ru, Rh or Os without moments, to which it gave under 2.3 eV, HSE06's gap was always wider than the measured one, by 0.35 eV on average."}}, "run_times": {"this_property": ["HSE06 single point with band energies (20 atoms, 90 k-points, bands at 8 k-points): 63 s on 16 vCPUs (AMD EPYC).", "r²SCAN+SOC single point with band energies (20 atoms, 54 k-points, with a search for the band edges over many further k-points): 24 s on 16 vCPUs (AMD EPYC).", "Together these used 23 vCPU-minutes.", "Of these, the runs added for a study of the band edges with spin–orbit coupling (methods run: r²SCAN+SOC) used 6.4 vCPU-minutes.", "A calculation may also rest on runs that weren't added for it."]}}